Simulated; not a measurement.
{"material": "amorphous Ge₂₅Se₇₀S₅", "family": "selector and phase-change alloys", "design": {"base": "Se", "second": "Ge", "second_percent": 25, "third": "S", "third_percent": 5, "fourth": null, "fourth_percent": 0}, "nominal_atomic_percent": {"Ge": 25.0, "S": 5.0, "Se": 70.0}, "method": "One cell of this glass, which learned potentials quenched from the melt and DFT then relaxed. One cell's values scatter about the glass's. The melts were cooled under a load, which was chosen to bring six trial glasses near their measured densities. So fast a quench leaves more disorder than a real glass has, and the composition may really crystallise or unmix. VASP then calculated the cells in r²SCAN+rVV10 at one k-point, without spin. A learned potential proposes how the ions follow a strain or a field, and directions in which it slides are pinned. That can leave one cell's modulus a fifth too high. The moduli are Voigt's averages, an upper bound. Neighbours are counted within 0.4 Å of the sum of their covalent radii but not across four-membered rings, and their means are over the atoms. The mean bond length averages each kind of bond's median. The formation energy is from the elements' crystals and molecules, with no correction. The electrons' responses are plain r²SCAN's. The spectrum is of independent electrons on a finer mesh, with the empty bands raised by HSE06's shift. Tauc's line is fitted where α is 100,000 to 400,000 per cm. The index is at 1550 nm, from that spectrum alone. The index leaves out the defects' absorption, below the Tauc gap or under 0.25 eV in r²SCAN. A nearly gapless cell's index can be a fifth from the others'.", "check_against_measurements": {"summary": "Against measurements on chalcogenide films and glasses, this method's mean error, and its root-mean-square error in a change, were: density 3% low and 4% (32 cases, and 1 with no value); Young's modulus 14% low and 20% (32 cases); index 7% high and 11% (18 cases); dielectric constant κ 4% high and 24% (8 cases, and 2 with no value); Tauc gap 22% low and 29% (27 cases). Over amorphous materials of all sorts, they were 1% high and 2% for 50 bond lengths, and 1% high and 13% for 53 coordination numbers. Between like materials the Tauc gap did no better than predicting no change. There were too few cases to judge dielectric constant κ. No formation energy or thermal conductivity was compared.", "properties": {"density": {"bar": "met", "least_change_taken_as_resolved": "10%"}, "Young's modulus": {"bar": "missed, with an error in a change of 20%, against a bar of 13% and 44% for predicting no change", "least_change_taken_as_resolved": "22%"}, "refractive index": {"bar": "missed, with an error in a change of 11%, against a bar of 3.5% and 22% for predicting no change", "least_change_taken_as_resolved": "13%"}, "mean bond length": {"bar": "missed, with an error in a change of 2.7% among films, against a bar of 2% and 22% for predicting no change", "least_change_taken_as_resolved": "4%"}, "mean coordination number": {"bar": "missed, with an error in a change of 13% (15% among films), against a bar of 10% and 69% for predicting no change", "least_change_taken_as_resolved": "17%"}}, "failed": {"Tauc gap, between like materials": "an error in a change of 29%, against a bar of 9% and 24% for predicting no change"}}, "atoms_in_the_cell": {"Ge": 25, "S": 5, "Se": 70}, "density_g_per_cm3": 3.884, "youngs_modulus_gpa": 10.248, "mean_coordination": 2.52, "mean_bond_length_angstrom": 2.363, "formation_energy_ev_per_atom": -0.147, "static_dielectric_constant": 7.864, "refractive_index": 2.356, "tauc_gap_ev": 1.866, "bulk_modulus_gpa": 9.119, "shear_modulus_gpa": 3.903, "electronic_dielectric_constant": 5.585, "hse06_gap_between_levels_at_gamma_ev": 1.01, "failures": [], "structure_from_the_learned_potential": {"cubic_cell_side_angstrom": 14.558, "positions_angstrom": {"Ge": [[11.14, 5.252, 14.126], [13.922, 8.408, 11.087], [7.885, 7.331, 8.65], [7.52, 7.377, 5.123], [5.703, 13.968, 13.162], [14.243, 11.696, 3.183], [14.476, 2.494, 8.306], [9.106, 13.507, 8.991], [13.874, 3.846, 13.75], [2.294, 10.083, 9.808], [3.063, 1.087, 7.652], [11.796, 11.715, 10.4], [1.763, 3.967, 1.55], [8.54, 0.107, 0.571], [5.199, 8.335, 10.508], [12.075, 3.22, 5.649], [0.109, 11.547, 12.459], [6.138, 9.441, 2.825], [5.262, 11.929, 0.747], [14.214, 4.596, 10.351], [6.438, 0.536, 7.46], [10.045, 5.063, 6.883], [11.007, 12.558, 2.228], [10.292, 1.452, 3.047], [1.181, 6.678, 3.598]], "S": [[0.812, 4.475, 3.505], [10.36, 1.329, 0.826], [6.499, 11.884, 13.43], [8.087, 8.465, 3.258], [12.853, 2.897, 9.777]], "Se": [[7.753, 5.886, 0.79], [12.14, 9.418, 9.874], [14.539, 8.16, 6.749], [3.004, 7.057, 2.124], [1.962, 6.007, 0.282], [5.568, 8.699, 0.64], [1.447, 7.88, 10.093], [9.981, 6.642, 12.569], [10.085, 2.694, 6.829], [6.786, 4.208, 13.737], [4.486, 13.775, 7.752], [4.173, 0.723, 4.217], [11.146, 0.047, 8.472], [6.402, 11.769, 2.81], [1.01, 4.612, 8.419], [13.188, 12.897, 1.392], [4.556, 6.561, 11.987], [6.553, 5.263, 11.745], [1.623, 12.665, 13.937], [9.46, 12.004, 10.77], [8.407, 7.684, 13.966], [7.655, 0.746, 13.008], [3.716, 10.167, 0.529], [7.895, 14.183, 5.844], [7.562, 0.64, 9.57], [8.21, 12.266, 7.18], [4.476, 8.989, 4.454], [6.015, 5.906, 8.437], [4.078, 14.164, 11.409], [13.912, 8.042, 2.886], [2.288, 1.351, 5.4], [4.691, 3.119, 3.724], [4.25, 2.995, 8.46], [10.949, 10.418, 3.273], [9.697, 5.886, 9.061], [4.529, 14.16, 0.679], [9.352, 12.417, 0.542], [4.222, 10.385, 11.137], [1.25, 0.715, 9.112], [10.687, 13.961, 4.13], [12.357, 12.622, 8.28], [8.148, 2.242, 3.658], [1.052, 4.011, 12.147], [12.599, 11.083, 4.798], [0.776, 11.811, 10.204], [0.719, 10.38, 6.522], [11.721, 3.258, 12.943], [2.156, 0.027, 12.684], [0.79, 9.79, 2.24], [4.039, 3.232, 1.516], [6.924, 0.751, 2.246], [12.607, 12.708, 12.385], [4.555, 7.744, 8.272], [13.769, 1.691, 6.208], [12.296, 5.498, 6.241], [1.783, 6.996, 5.88], [11.986, 3.084, 3.277], [3.275, 12.493, 3.936], [5.962, 2.781, 6.863], [12.729, 6.343, 10.886], [1.105, 13.037, 4.541], [13.307, 5.905, 0.246], [5.242, 6.786, 4.856], [7.548, 8.745, 10.505], [2.854, 10.439, 7.523], [9.818, 5.012, 1.562], [8.488, 5.255, 5.107], [8.235, 8.802, 6.832], [0.302, 2.299, 0.675], [14.334, 9.311, 13.245]]}}, "structure_relaxed_by_dft": {"cubic_cell_side_angstrom": 14.748, "positions_angstrom": {"Ge": [[11.324, 5.364, 14.322], [14.16, 8.62, 11.225], [7.965, 7.43, 8.715], [7.582, 7.439, 5.205], [5.843, 14.052, 13.41], [14.306, 11.693, 3.322], [14.618, 2.663, 8.424], [9.263, 13.622, 9.101], [14.045, 3.938, 13.87], [2.396, 10.264, 9.991], [3.042, 1.261, 7.747], [12.046, 11.938, 10.518], [1.72, 3.957, 1.534], [8.683, 0.13, 0.628], [5.258, 8.454, 10.612], [12.197, 3.306, 5.732], [0.179, 11.752, 12.596], [6.268, 9.434, 2.813], [5.448, 11.983, 0.807], [14.382, 4.791, 10.471], [6.485, 0.53, 7.706], [10.174, 5.168, 6.981], [11.053, 12.697, 2.391], [10.398, 1.529, 3.077], [0.936, 6.719, 3.502]], "S": [[0.712, 4.465, 3.453], [10.489, 1.404, 0.847], [6.62, 11.945, 13.63], [8.205, 8.427, 3.3], [13.004, 3.087, 9.911]], "Se": [[7.89, 6.024, 0.775], [12.416, 9.646, 9.971], [0.174, 8.349, 6.74], [2.857, 7.083, 2.11], [1.994, 5.957, 0.224], [5.647, 8.693, 0.634], [1.487, 8.077, 10.215], [10.114, 6.722, 12.757], [10.21, 2.793, 6.935], [6.982, 4.352, 13.851], [4.422, 14.09, 7.841], [4.223, 0.95, 4.433], [11.26, 0.108, 8.682], [6.665, 11.755, 2.818], [0.93, 4.804, 8.484], [13.22, 12.722, 1.455], [4.627, 6.661, 12.087], [6.655, 5.426, 11.889], [1.705, 12.815, 14.109], [9.691, 12.101, 10.858], [8.582, 7.812, 14.147], [7.765, 0.698, 13.247], [3.811, 10.27, 0.748], [7.945, 14.454, 6.026], [7.566, 0.366, 9.831], [8.438, 12.472, 7.194], [4.558, 9.058, 4.423], [6.096, 5.996, 8.52], [4.225, 14.272, 11.638], [13.835, 8.028, 2.965], [2.204, 1.433, 5.527], [4.73, 3.139, 3.762], [4.275, 3.121, 8.595], [10.866, 10.656, 3.619], [9.832, 6.041, 9.146], [4.677, 14.211, 0.747], [9.49, 12.638, 0.599], [4.338, 10.512, 11.329], [1.256, 0.932, 9.267], [10.802, 14.251, 4.196], [12.591, 12.953, 8.441], [8.244, 2.335, 3.631], [1.031, 4.129, 12.251], [12.671, 11.255, 5.007], [0.904, 12.028, 10.352], [1.062, 10.486, 6.514], [11.855, 3.399, 13.073], [2.299, 14.738, 12.897], [0.912, 9.843, 2.68], [3.99, 3.168, 1.563], [7.059, 0.733, 2.304], [12.862, 12.92, 12.507], [4.615, 7.836, 8.376], [13.9, 1.793, 6.349], [12.419, 5.6, 6.297], [1.735, 6.949, 5.75], [12.106, 3.149, 3.359], [2.825, 11.766, 3.016], [6.167, 2.84, 7.213], [12.935, 6.571, 11.016], [1.222, 13.184, 4.088], [13.505, 5.965, 0.27], [5.305, 6.873, 4.974], [7.614, 8.836, 10.591], [3.097, 10.543, 7.74], [9.951, 5.155, 1.559], [8.533, 5.296, 5.284], [8.282, 8.914, 6.897], [0.289, 2.311, 0.536], [14.583, 9.518, 13.388]]}}, "run_times": ["melt and quench on a learned NEP in LAMMPS, and an anneal on PET-MAD-S 1.6, 6 runs (100 atoms): 1,013 to 1,181 s each on 4 vCPUs (AMD EPYC).", "r²SCAN+rVV10 relaxation in VASP, 6 runs (100 atoms): 610 to 1,717 s each on 16 vCPUs (AMD EPYC, Intel Xeon).", "r²SCAN response to a field in VASP, 4 runs (100 atoms): 1,202 to 1,929 s each on 16 vCPUs (Intel Xeon).", "r²SCAN+rVV10 force constants in VASP, 4 runs (100 atoms): 598 to 947 s each on 16 vCPUs (AMD EPYC, Intel Xeon).", "r²SCAN+rVV10 elastic constants in VASP, 6 runs (100 atoms): 737 to 1,192 s each on 16 vCPUs (AMD EPYC, Intel Xeon).", "HSE06 levels in VASP, 4 runs (100 atoms): 155 to 187 s each on 16 vCPUs (AMD EPYC, Intel Xeon).", "r²SCAN optical spectrum in VASP, 4 runs (100 atoms): 410 to 1,682 s each on 16 vCPUs (AMD EPYC, Intel Xeon)."]}